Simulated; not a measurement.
{"formula": "CeScBr5", "space_group": "P2_1/m", "property": "Bader charges", "method": {"name": "r²SCAN+rVV10, with Bader's analysis of the density", "program": "our DFT code", "known_error": "In our tests on over 100 crystals, our DFT code's and VASP's mean charges of an element differed by 0.01 e in the median, and by about 0.3 e at most, in perchlorates, where our DFT code's match a calculation with all the electrons."}, "notes": ["A Bader charge is not an oxidation state: in a salt it's usually smaller, and in an alloy it also counts how the atoms share the space.", "Our own script averages the atoms' charges, and gives any maximum of the density on a bond between two like atoms of a non-metal or metalloid to those atoms.", "The remaining notes are on the crystal's structure and ground state.", "r²SCAN leaves the 4f electron of trivalent Ce at the Fermi level, which can make an insulator a metal. A partly filled 4f shell has several states in r²SCAN, and a calculation can end in one that is up to 0.1 eV per atom above the lowest.", "Beside the open 4f shell of trivalent Ce, Eu or Yb, the gap in r²SCAN+rVV10 usually opens at the 4f levels, and was 4 to 8 times too narrow in our tests on five oxides.", "r²SCAN+rVV10 can choose the wrong magnetic order, or give one to a crystal that really has none."], "caution": "The crystal's structure or ground state is in some doubt; see the notes after the results.", "values": {"mean_charges_e": {"Ce": 1.78, "Sc": 1.75, "Br": -0.71}, "mean_basin_volumes_Å3": {"Ce": 21.2, "Sc": 12.0, "Br": 33.1}}, "structure": {"cell": {"a": 7.609, "b": 4.019, "c": 13.049, "beta": 88.9}, "sites": [["Ce", "2e", 0.0583, 0.25, 0.1679], ["Sc", "2e", 0.5769, 0.25, 0.6486], ["Br", "2e", 0.1724, 0.25, 0.9342], ["Br", "2e", 0.3188, 0.25, 0.4852], ["Br", "2e", 0.6495, 0.25, 0.2871], ["Br", "2e", 0.6447, 0.25, 0.8585], ["Br", "2e", 0.947, 0.25, 0.6606]], "relaxed_in": "r²SCAN+rVV10", "starting_structure": "a calculated one from the Alexandria database"}, "ground_state": {"method": "r²SCAN+rVV10", "program": "our DFT code", "energy_above_hull_meV_per_atom": 49, "magnetic_order": "ferromagnetic", "kind_of_order_is_decided_in_this_method": false}, "notes_on_the_results": {"notes": ["The remaining notes are on the crystal's structure and ground state.", "The crystal's strongest bonds, judged by their lengths, formed layers before its relaxation, and now form a three-dimensional network.", "The magnetic order is undecided, since the lowest states are too close to rank with confidence."]}, "run_times": {"this_property": ["Our DFT code, r²SCAN+rVV10 single point with Bader charges (14 atoms, 100 k-points, spin-polarised): 2.3 min on 16 vCPUs (Intel Xeon)."]}}